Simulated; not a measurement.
{"formula": "Na3PdH5", "space_group": "P4/mbm", "property": "relaxed structure and formation energy", "method": {"name": "r²SCAN", "program": "dft", "known_error": "On compounds other than oxides and halides in our tests, it missed measured formation enthalpies by 0.06 eV per atom and volumes by 1.6% on average. Its competing phases and elements may have used any of our builds. Put on one zero, their energies agreed within 0.13 meV per atom in nine of ten, but about one magnetic run in fifty ended in another state."}, "notes": ["A learned potential took the relaxation's first steps, and DFT finished it. No distortion of lower symmetry was looked for, except any that an order of spins or orbitals brings, so the crystal may be unstable against one.", "The hull is built from a list of measured and predicted phases of these elements, in the same method. Most of those were relaxed by a learned potential and then loosely by DFT, which in a few left the potential's cell as it was.", "In our tests the cohesive energies of 22 transition metals missed by 0.4 eV per atom on average, and a compound carries its elements' errors in proportion.", "The formation energy leaves out zero-point energy, which matters with so much hydrogen.", "A label such as Na1 counts that element's sites, in the structure's order.", "The formation energy is relative to bcc Na, fcc Pd (ferromagnetic in r²SCAN, unlike the real metal; the moments lower that metal by about 10 meV per Pd atom) and H₂ molecules.", "Our list of phases has no other structure of this formula, so none was compared.", "The gap in r²SCAN is typically 20 to 30% too narrow, by our tests."], "structure": {"cell": {"a": 6.424, "c": 5.296}, "sites": [["Na", "2a", 0, 0, 0], ["Na", "4h", 0.179, 0.679, 0.5], ["Pd", "2d", 0, 0.5, 0], ["H", "2b", 0, 0, 0.5], ["H", "8k", 0.3719, 0.8719, 0.2163]], "relaxed_in": "r²SCAN", "before_relaxation": {"source": "a guess, made by putting other elements into another crystal's structure, and relaxing or resizing it with learned potentials", "space_group": "P4/mbm", "cell": {"a": 6.548, "c": 5.236}, "sites": [["Na", "2a", 0, 0, 0], ["Na", "4h", 0.1809, 0.6809, 0.5], ["Pd", "2d", 0, 0.5, 0], ["H", "2b", 0, 0, 0.5], ["H", "8k", 0.3741, 0.8741, 0.2177]]}}, "values": {"formation_energy_eV_per_atom": -0.291, "energy_above_hull_meV_per_atom": 18, "cohesive_energy_eV_per_atom": 2.4, "band_gap_eV": 2.78, "gap_is_direct": true, "least_direct_gap_eV": 2.78, "density_g_per_cm3": 2.74, "volume_Å3_per_atom": 12.14, "magnetic_order": "none", "dimensions_of_bonding": 3, "is_polar": false, "nearest_neighbours_Å": {"Pd–H": 1.63, "Na–H": 2.31}, "neighbours": {"Na1": "10 H (2 at 2.65 and 8 at 2.77 Å)", "Na2": "8 H (2 at 2.31, 2 at 2.36 and 4 at 2.50 Å)", "Pd": "4 H at 1.63 Å [PdH₄ square]", "H1": "6 Na (4 at 2.36 and 2 at 2.65 Å)", "H2": "1 Pd at 1.63 Å and 5 Na (1 at 2.31, 2 at 2.50 and 2 at 2.77 Å)"}, "shortest_distances_of_other_pairs_Å": {"Na–Pd": 3.11, "Na–Na": 3.25}, "lowest_mixture_of_other_formulas": [{"formula": "Na2PdH4", "space_group": "I4/mmm", "share_of_atoms": 0.778, "formation_energy_eV_per_atom": -0.315, "structure_is_from": "the Materials Project"}, {"formula": "NaH", "space_group": "Fm-3m", "share_of_atoms": 0.222, "formation_energy_eV_per_atom": -0.288, "structure_is_from": "the Materials Project"}], "energy_above_that_mixture_meV_per_atom": 18}, "notes_on_the_results": {"notes": ["Through its 10 H, Na1 shares faces with 8 Na, edges with 4 Na and 4 Pd, and corners with 10 Na. Through its 8 H, Na2 shares faces with 9 Na, edges with 2 Pd, and corners with 6 Na and 2 Pd. Through its 4 H, Pd shares edges with 8 Na, and corners with 4 Na.", "The relaxed crystal is itself among the listed phases, one built by analogy with a form of K₃PdH₅.", "No moments survive from a start with parallel spins.", "The band gap is direct, at Z."]}, "run_times": {"relaxation_and_ground_state": ["The learned potential PET-MAD, first guess at the structure, which DFT may not use (18 atoms): 12 s on 4 vCPUs (Intel Xeon).", "r²SCAN single point, 2 runs (18 atoms): 11 s (48 k-points, spin-polarised) and 11 s (160 k-points) on 4 vCPUs (Intel Xeon).", "r²SCAN relaxation (18 atoms, 48 k-points, 5 steps): 15 s on 4 vCPUs (Intel Xeon).", "r²SCAN single point with band energies, 2 runs (18 atoms, 48 k-points): 10 s (bands at 10 k-points) and 11 s (bands at 54 k-points) on 4 vCPUs (Intel Xeon).", "Together these used 4.7 vCPU-minutes."]}}